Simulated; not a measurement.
{"formula": "CaLa6Sc", "space_group": "P4/mmm", "property": "relaxed structure and formation energy", "method": {"name": "r²SCAN", "program": "dft", "known_error": "On alloys and other crystals with few anions or none in our tests, it missed measured formation enthalpies by 0.05 eV per atom and volumes by 1.5% on average. Its competing phases and elements may have used any of our builds. Put on one zero, their energies agreed within 0.13 meV per atom in nine of ten, but about one magnetic run in fifty ended in another state."}, "notes": ["The hull is built from a list of measured and predicted phases of these elements, in the same method. Most of those were relaxed by a learned potential and then loosely by DFT, which in a few left the potential's cell as it was.", "In our tests the cohesive energies of 22 transition metals missed by 0.4 eV per atom on average, and a compound carries its elements' errors in proportion.", "The states at the Fermi level are averaged over about 0.1 eV.", "A label such as La1 counts that element's sites, in the structure's order.", "The formation energy is relative to fcc Ca, double hcp La and hcp Sc (ferromagnetic in r²SCAN, unlike the real metal; the moments lower that metal by about 40 meV per Sc atom).", "Our list of phases has no other structure of this formula, so none was compared.", "r²SCAN can give a metal moments that are too large, or that the real one lacks, and can choose the wrong order."], "values": {"formation_energy_eV_per_atom": 0.035, "energy_above_hull_meV_per_atom": 35, "cohesive_energy_eV_per_atom": 3.68, "band_gap_eV": 0.0, "states_at_fermi_level_per_eV_per_atom": 0.81, "unenhanced_sommerfeld_coefficient_mJ_per_K2_per_mol_of_atoms": 1.92, "density_g_per_cm3": 5.09, "volume_Å3_per_atom": 37.44, "magnetic_order": "antiferromagnetic", "kind_of_order_is_decided_in_this_method": true, "net_moment_μB_per_formula_unit": 0.0, "dimensions_of_bonding": 3, "is_polar": false, "nearest_neighbours_Å": {"La–La": 3.66, "La–Sc": 3.66, "Ca–La": 3.73}, "neighbours": {"Ca": "12 La (4 at 3.73 and 8 at 3.88 Å) [cuboctahedron]", "La1": "4 Ca at 3.73 Å and 8 La at 3.88 Å [cuboctahedron]", "La2": "8 La at 3.66 Å and 4 Sc at 3.73 Å [cuboctahedron]", "La3": "8 La (2 at 3.66, 4 at 3.73 and 2 at 3.88 Å), 2 Sc at 3.66 Å and 2 Ca at 3.88 Å [cuboctahedron]", "Sc": "12 La (8 at 3.66 and 4 at 3.73 Å) [cuboctahedron]"}, "lowest_mixture_of_other_formulas": [{"formula": "La", "share_of_atoms": 0.75}, {"formula": "Ca", "share_of_atoms": 0.125}, {"formula": "Sc", "share_of_atoms": 0.125}], "energy_above_that_mixture_meV_per_atom": 35}, "structure": {"cell": {"a": 5.273, "c": 10.773}, "sites": [["Ca", "1a", 0, 0, 0], ["La", "1c", 0.5, 0.5, 0], ["La", "1d", 0.5, 0.5, 0.5], ["La", "4i", 0, 0.5, 0.2641], ["Sc", "1b", 0, 0, 0.5]], "relaxed_in": "r²SCAN", "before_relaxation": {"source": "a calculated one from the Alexandria database", "space_group": "P4/mmm", "cell": {"a": 5.206, "c": 10.454}, "sites": [["Ca", "1a", 0, 0, 0], ["La", "1c", 0.5, 0.5, 0], ["La", "1d", 0.5, 0.5, 0.5], ["La", "4i", 0, 0.5, 0.2612], ["Sc", "1b", 0, 0, 0.5]]}}, "notes_on_the_results": {"notes": ["DFT reaches this structure both by itself and after a learned potential has taken the relaxation's first steps. No distortion of lower symmetry was looked for, except any that an order of spins or orbitals brings, so the crystal may be unstable against one."]}, "run_times": {"relaxation_and_ground_state": ["The learned potential PET-MAD, first guess at the structure, which DFT may not use (8 atoms): 10 s on 4 vCPUs (AMD EPYC).", "r²SCAN single point, 10 runs: from 9 s (8 atoms, 128 k-points, light settings) to 50 s (16 atoms, 64 k-points, spin-polarised, light settings) on 4 vCPUs, summing to 5.3 min.", "r²SCAN single point, 5 runs (16 atoms, spin-polarised, light settings): from 15 s to 30 s (both of those: 64 k-points) on 16 vCPUs (AMD EPYC), summing to 1.9 min.", "r²SCAN relaxation, 6 runs (spin-polarised): from 9 s (8 atoms, 75 k-points, 3 steps) to 42 s (8 atoms, 128 k-points, 4 steps) on 16 vCPUs, summing to 3.2 min.", "r²SCAN single point with band energies (16 atoms, 147 k-points, bands at 58 k-points, spin-polarised): 73 s on 16 vCPUs (AMD EPYC).", "Together these used 2.0 vCPU-hours."]}}